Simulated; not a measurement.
{"formula": "V2O3", "space_group": "P-1", "property": "Bader charges", "method": {"name": "r²SCAN+U (U = 1 eV on V), with Bader's analysis of the density", "program": "our DFT code", "known_error": "In our tests on over 100 crystals, our DFT code's and VASP's mean charges of an element differed by 0.01 e in the median, and by about 0.3 e at most, in perchlorates, where our DFT code's match a calculation with all the electrons."}, "notes": ["Sites are numbered by element in the order of the structure's list, and are given only where an element's atoms differ by 0.05 e or more.", "A Bader charge is not an oxidation state: in a salt it's usually smaller, and in an alloy it also counts how the atoms share the space.", "Our own script averages the atoms' charges, and gives any maximum of the density on a bond between two like atoms of a non-metal or metalloid to those atoms.", "The remaining notes are on the crystal's structure and ground state.", "In our tests on oxides, the gap in r²SCAN with a U missed measured ones by 0.5 eV on average, and was about as often too wide as too narrow.", "r²SCAN+U can choose the wrong magnetic order, or give one to a crystal that really has none.", "With a U, an order of the d orbitals can distort a crystal far more than it really does."], "caution": "The crystal's structure or ground state is in some doubt; see the notes after the results.", "values": {"mean_charges_e": {"V": 1.93, "O": -1.29}, "charges_of_unlike_sites_e": {"V1": 1.97, "V2": 1.94, "V3": 1.91}, "mean_basin_volumes_Å3": {"V": 8.1, "O": 12.4}}, "structure": {"cell": {"a": 5.074, "b": 5.084, "c": 5.579, "alpha": 90.75, "beta": 116.88, "gamma": 119.15}, "sites": [["V", "1a", 0, 0, 0], ["V", "1g", 0, 0.5, 0.5], ["V", "2i", 0.3848, 0.1937, 0.5726], ["O", "2i", 0.1048, 0.8895, 0.7237], ["O", "2i", 0.1737, 0.7894, 0.275], ["O", "2i", 0.4922, 0.6044, 0.7204]], "relaxed_in": "r²SCAN+U (U = 1 eV on V)", "starting_structure": "a calculated one from the Alexandria database"}, "ground_state": {"method": "r²SCAN+U", "program": "our DFT code", "energy_above_hull_meV_per_atom": 62, "magnetic_order": "antiferromagnetic"}, "notes_on_the_results": {"notes": ["The remaining notes are on the crystal's structure and ground state.", "The crystal's relaxation began in space group R-3 with 10 atoms in the primitive cell, and didn't keep that symmetry.", "The crystal lies 62 meV per atom above another structure of this formula, a measured one (COD 1532125) in space group C2/c.", "Against the structure on which the magnetic orders were first compared, the lowest one's relaxation strains the crystal by up to 1.1% and shifts atoms by up to 0.05 Å."]}, "run_times": {"this_property": ["Our DFT code, r²SCAN+U single point with Bader charges (20 atoms, 400 k-points, spin-polarised): 2.2 min on 16 vCPUs (AMD EPYC)."]}}